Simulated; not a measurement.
{"formula": "Sr13Al6Si8O", "space_group": "C2/m", "property": "vacancy", "of": {"defect": "Sr vacancy", "site": ["Sr", "2a", 0, 0, 0], "charge": 0}, "method": {"name": "r²SCAN supercell, relaxed in a fixed cell", "program": "dft", "known_error": "In 25 pure metals the vacancy's energy was 0.3 eV from the measured one on average and up to 1.1 eV off; no alloy or metallic compound was checked, and of magnetic compounds only two oxides, whose O vacancies were 0.3 and 0.9 eV too high."}, "notes": ["It is in a supercell of 56 atoms that repeats every 9.7 Å.", "Its cell was run without spin, so no moment was looked for.", "In the compound the chemical potential of Sr is at most its element's, and wherever it is lower, the vacancy costs less by as much.", "An element's sites are numbered in the order in which the structure lists them."], "values": {"formation_energy_with_its_atom_put_in_its_element_eV": 2.59, "the_same_with_no_atom_moved_eV": 3.99, "element_as": "fcc Sr (space group Fm-3m, ferromagnetic in r²SCAN, unlike the real metal; the moments lower that metal by about 8 meV per Sr atom)", "change_of_net_moment_muB": null}, "structure": {"cell": {"a": 22.861, "b": 4.833, "c": 17.538, "beta": 125.25}, "sites": [["Sr", "2a", 0, 0, 0], ["Sr", "4i", 0.3056, 0, 0.3523], ["Sr", "4i", 0.3061, 0, 0.1089], ["Sr", "4i", 0.3154, 0, 0.609], ["Sr", "4i", 0.3475, 0, 0.8843], ["Sr", "4i", 0.4974, 0, 0.1402], ["Sr", "4i", 0.4984, 0, 0.3797], ["Al", "4i", 0.0658, 0, 0.3092], ["Al", "4i", 0.0692, 0, 0.5523], ["Al", "4i", 0.0726, 0, 0.7948], ["Si", "4i", 0.13, 0, 0.2338], ["Si", "4i", 0.1325, 0, 0.965], ["Si", "4i", 0.1386, 0, 0.4834], ["Si", "4i", 0.1443, 0, 0.7282], ["O", "2b", 0, 0.5, 0]], "relaxed_in": "r²SCAN", "starting_structure": "a calculated one from the Materials Project"}, "ground_state": {"method": "r²SCAN", "program": "dft", "energy_above_hull_meV_per_atom": 5, "magnetic_order": "none"}, "notes_on_the_results": {"notes": ["Of the sites that DFT relaxed, the cheapest is Sr1. The energy with no atom moved is rough, since it adds the gain by relaxing as found on the relaxation's coarser k-points.", "Relaxing moves the nearest atoms: 2 O by 0.03 Å outwards.", "The final run's finer k-points lowered the vacancy's energy by 0.08 eV, which is included. A learned potential (PET-OMat) gave DFT its first guesses, and found no other low minimum by pushing the atoms around this vacancy. Also relaxed: Sr5, 0.15 eV higher (its largest move is O's 0.37 Å and its shortest new contact is O–Sr at 2.43 Å); Sr4, 0.16 eV higher (its largest move is O's 0.33 Å); Sr6, 0.30 eV higher (its largest move is Sr's 0.39 Å); Sr2, 0.31 eV higher; Sr3, 0.38 eV higher; Sr7, 0.61 eV higher. That comparison is only on the relaxation's coarser k-points."]}, "run_times": {"this_property": ["The learned potential PET-OMat, relaxations of a supercell with a vacancy (55 atoms, 7 defect positions): 59 s on 16 vCPUs (AMD EPYC).", "r²SCAN relaxation in a fixed cell, 12 runs (12 k-points): from 32 s (55 atoms, 4 steps) to 1.8 min (55 atoms, 7 steps) on 16 vCPUs, summing to 14 min.", "r²SCAN single point, 11 runs: from 21 s (28 atoms, 24 k-points) to 3.2 min (55 atoms, 96 k-points) on 16 vCPUs (Intel Xeon), summing to 13 min.", "Together these used 7.4 vCPU-hours.", "Its runs, timed or not, include those on the perfect crystal, but not any shared ones behind its element's energy."]}}